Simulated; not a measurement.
{"material": "amorphous SiO₂/largely crystalline HfO₂ with an oxide layer of 75% Nb and 25% Ac", "family": "dipole layers between amorphous silica and largely crystalline hafnia", "design": {"dopant": "Ac", "codopant": "Nb", "share": 75}, "added_cations_1e14_per_cm2": {"Ac": 1.81, "Nb": 5.44}, "method": "Learned potentials made this structure. NEP89 quenched the two films, and PET-MAD relaxed them, and then, with every mass set to 25 u, melted the middle of the stack at 5000 K, held it at 3200 K for 4.5 ps, cooled it to 1400 K in 9 ps and then to 100 K, and relaxed it. r²SCAN at 500 eV (PAW, Γ point, dipole correction) then relaxed it for up to 12 steps, towards 0.12 eV/Å. Atoms tagged 0 stayed where the potentials put them, and those tagged 2 moved as one body. The undoped stacks' and crystalline oxides' values were calculated beforehand in the DFT code, with the same PAW files. A threshold shift is the vacuum step of a blank, which is the same stack with a layer of HfO₂, less this stack's.", "check_against_measurements": "This method missed its check: for six elements, differences between mean shifts were 0.32 V off, where 0.25 was allowed and predicting no change gives 0.44. That supports a large change's direction, and not its size. The other quantities are unchecked. No measured shift was compared for Ac. No measured shift was compared for Nb.", "limits": "There is no silicon channel, gate metal or fixed charge, and the layer was put at the interface by hand. The potentials have no explicit long-range electrostatics. PET-MAD's energies favour large dipoles more than r²SCAN's do, so it probably exaggerates differences between layers. The slab's free faces can set its gap. The melt's height is fixed by an assumed volume for each oxide, which the added thickness mostly repeats.", "note": "This is one small glass. Its step scatters from glass to glass by 0.6 to 1.2 V, depending on the layer, so only the mean of many is a prediction. A state's shares are as the DFT code divides it among the atoms, and another division would give other shares.", "zero_of_the_shifts": "The blank only adds HfO₂ to HfO₂, which should shift nothing, yet its vacuum step lies 0.26 ± 0.05 V from that of the stack with no layer, for an unknown cause. So the zero of these shifts is unsure by about that much, and those from the blank were mostly more negative than the measured ones. This layer's mean shift is negative from the blank and positive from the stack with no layer, so the calculation doesn't show which way it moves a threshold.", "threshold_shift_of_all_cells_V": {"mean": -0.181, "standard_error": 0.074, "cells": 128, "mean_from_the_stack_with_no_layer": 0.084}, "r2SCAN": {"vacuum_step_hafnia_less_silica_eV": -0.288, "slab_gap_eV": 3.586, "highest_filled_state_shares": {"O": 0.94, "Si": 0.03, "Hf": 0.0, "Ac": 0.02, "Nb": 0.01}, "lowest_empty_state_shares": {"O": 0.36, "Si": 0.03, "Hf": 0.01, "Ac": 0.01, "Nb": 0.6}, "threshold_shift_V": -1.33, "largest_force_left_eV_per_angstrom": 0.086, "dopants": {"Ac": {"effective_coordination_number": 7.83, "oxygen_bond_angstrom": 2.644, "share_of_its_oxygens_on_Si": 0.12, "share_of_its_oxygens_on_Hf": 0.44}, "Nb": {"effective_coordination_number": 4.24, "oxygen_bond_angstrom": 1.896, "share_of_its_oxygens_on_Si": 0.25, "share_of_its_oxygens_on_Hf": 0.38}}, "Si_O_Si_bridges": 44, "oxygens_on_one_Si": 7, "O_O_bonds": 0}, "structure_from_the_learned_potentials": {"cell_angstrom": [10.5, 10.5, 30.0], "elements": "O O O O Si O Si O O O O O Si O O Si Si Si O Si Si O O O Si O Si O O Si O O O Si O O O O O Si Si O O Si O O O O O Si Si O O O O O O Si Si O Si O O O Si Si O O Si O O Si O O Hf Hf O O O O O O O O O Hf Hf O Hf O Hf Hf Hf Hf O O Hf O Hf O O O O O O O O Hf Hf O Hf Hf Hf O O O Hf O O O O O O Hf O Hf O O O O O O Hf Hf O O O Hf O O O O Hf Hf O Ac O Nb O O O O Nb O Nb O O Nb Nb O Nb O O O O Ac O O O O", "tags": "10110000110111101011100100001110110111110001000101110100000011100101001011211212112221121211122221221211121222221122222121121111121221211112221211111111111111111111111111", "positions_angstrom": [[3.737, 7.531, 10.711], [8.443, 6.073, 7.874], [7.642, 4.205, 10.276], [2.667, 2.331, 10.547], [9.724, 2.888, 8.355], [2.887, 0.908, 8.059], [4.263, 3.494, 7.027], [10.034, 6.24, 5.864], [0.868, 9.217, 10.122], [2.345, 9.115, 12.29], [4.219, 4.968, 6.36], [9.22, 6.405, 10.494], [3.526, 1.777, 9.272], [5.49, 5.698, 9.767], [0.193, 5.473, 12.516], [7.697, 0.242, 5.885], [3.216, 3.742, 11.167], [8.454, 5.959, 6.24], [9.055, 2.463, 12.137], [1.669, 5.268, 13.2], [6.022, 4.699, 10.918], [3.634, 6.554, 8.222], [2.22, 6.694, 6.058], [10.446, 0.143, 12.162], [1.938, 1.7, 6.973], [7.77, 4.581, 5.65], [6.352, 8.117, 6.144], [4.83, 7.526, 6.0], [6.864, 1.818, 10.781], [5.941, 0.474, 10.696], [9.985, 1.3, 14.492], [3.028, 2.708, 6.271], [8.915, 8.799, 9.031], [8.856, 5.423, 9.308], [8.655, 2.882, 7.168], [9.168, 2.017, 9.581], [1.519, 4.983, 14.772], [4.868, 3.593, 11.215], [2.451, 3.981, 12.563], [9.41, 1.1, 13.051], [7.491, 9.409, 8.528], [9.236, 10.458, 5.441], [0.541, 7.594, 7.958], [0.8, 9.323, 11.752], [6.641, 9.567, 5.412], [3.904, 3.24, 8.62], [10.012, 4.357, 8.99], [6.756, 9.818, 9.912], [6.643, 8.289, 7.727], [3.929, 6.251, 9.75], [8.242, 2.578, 10.766], [5.459, 0.175, 12.183], [7.672, 0.173, 7.519], [10.438, 8.051, 12.245], [0.144, 10.117, 7.726], [0.609, 8.67, 5.557], [5.844, 3.1, 6.856], [0.024, 8.908, 8.806], [0.727, 7.261, 6.358], [7.322, 1.73, 5.332], [9.668, 6.655, 12.082], [2.932, 5.096, 10.305], [2.561, 6.593, 12.946], [1.306, 0.767, 5.801], [0.179, 10.134, 6.096], [3.381, 7.825, 12.286], [0.671, 2.4, 7.774], [3.452, 4.982, 17.024], [3.73, 6.478, 6.624], [7.495, 7.1, 5.598], [4.723, 0.845, 9.727], [7.357, 3.101, 6.239], [7.481, 1.915, 20.792], [4.818, 0.044, 19.078], [7.418, 7.105, 24.239], [1.144, 3.631, 20.567], [4.48, 1.733, 17.225], [8.565, 1.856, 24.667], [5.049, 5.294, 20.998], [8.892, 3.607, 22.854], [5.012, 3.682, 19.0], [10.259, 8.882, 21.016], [3.315, 5.352, 24.665], [0.918, 3.603, 22.662], [0.878, 8.855, 24.62], [1.147, 0.215, 20.59], [8.893, 1.824, 19.324], [8.567, 8.854, 24.668], [6.434, 3.669, 20.457], [6.166, 3.608, 22.655], [3.64, 8.746, 19.183], [3.735, 1.97, 19.251], [1.025, 7.057, 20.495], [7.418, 3.605, 24.241], [3.321, 8.859, 24.664], [6.125, 8.857, 24.609], [4.757, 8.858, 23.134], [8.256, 5.673, 17.026], [10.009, 8.856, 23.145], [3.32, 1.856, 24.663], [5.891, 8.817, 17.006], [3.637, 3.605, 22.846], [10.202, 3.445, 19.138], [2.36, 7.067, 18.897], [2.232, 8.986, 20.565], [3.641, 7.106, 22.854], [2.317, 5.357, 20.723], [4.757, 1.857, 23.134], [7.42, 0.104, 24.241], [0.876, 1.857, 24.622], [10.008, 1.856, 23.146], [2.17, 3.604, 24.244], [6.296, 0.095, 20.509], [10.283, 0.051, 19.037], [8.89, 7.109, 22.849], [6.12, 5.356, 24.611], [2.17, 7.105, 24.245], [6.167, 7.104, 22.653], [0.919, 7.108, 22.66], [7.477, 8.654, 20.537], [3.64, 0.108, 22.847], [10.304, 5.315, 20.961], [8.336, 8.267, 17.493], [2.175, 0.105, 24.246], [10.222, 1.781, 21.008], [6.245, 7.048, 20.633], [9.475, 1.555, 17.255], [2.328, 1.897, 20.855], [5.015, 1.879, 20.906], [0.873, 5.36, 24.613], [4.824, 7.157, 19.261], [8.563, 5.358, 24.664], [4.754, 5.355, 23.136], [3.639, 5.414, 19.16], [6.124, 1.858, 24.608], [4.999, 8.909, 21.029], [7.53, 5.536, 20.116], [9.184, 5.188, 18.758], [7.709, 0.126, 19.003], [8.893, 0.105, 22.855], [0.919, 0.104, 22.665], [6.168, 0.105, 22.654], [9.006, 8.92, 19.299], [10.004, 5.359, 23.14], [6.269, 5.802, 14.996], [6.017, 3.643, 16.647], [3.341, 9.408, 17.255], [4.815, 10.352, 16.685], [5.794, 6.001, 17.475], [2.116, 0.717, 18.697], [2.433, 3.599, 18.892], [0.439, 5.17, 17.45], [6.968, 7.097, 16.655], [1.633, 2.466, 16.39], [6.006, 0.906, 13.959], [4.841, 7.834, 13.047], [6.682, 0.842, 15.829], [6.491, 6.909, 13.575], [0.781, 0.986, 17.266], [9.957, 7.083, 19.168], [1.766, 4.356, 16.568], [7.911, 0.403, 13.328], [8.326, 6.788, 12.921], [7.197, 8.154, 14.848], [7.666, 3.403, 18.678], [8.722, 10.091, 15.723], [0.626, 9.993, 16.343], [5.744, 2.649, 14.065], [6.266, 5.471, 12.261], [4.516, 10.489, 14.812]]}, "structure_after_r2SCAN": {"cell_angstrom": [10.5, 10.5, 30.0], "elements": "O O O O Si O Si O O O O O Si O O Si Si Si O Si Si O O O Si O Si O O Si O O O Si O O O O O Si Si O O Si O O O O O Si Si O O O O O O Si Si O Si O O O Si Si O O Si O O Si O O Hf Hf O O O O O O O O O Hf Hf O Hf O Hf Hf Hf Hf O O Hf O Hf O O O O O O O O Hf Hf O Hf Hf Hf O O O Hf O O O O O O Hf O Hf O O O O O O Hf Hf O O O Hf O O O O Hf Hf O Ac O Nb O O O O Nb O Nb O O Nb Nb O Nb O O O O Ac O O O O", "tags": "10110000110111101011100100001110110111110001000101110100000011100101001011211212112221121211122221221211121222221122222121121111121221211112221211111111111111111111111111", "positions_angstrom": [[3.835, 7.509, 10.721], [8.443, 6.073, 7.874], [7.686, 4.222, 10.243], [2.717, 2.33, 10.564], [9.724, 2.888, 8.355], [2.887, 0.908, 8.059], [4.263, 3.494, 7.027], [10.034, 6.24, 5.864], [0.874, 9.211, 10.114], [2.408, 9.097, 12.258], [4.219, 4.968, 6.36], [9.313, 6.4, 10.485], [3.545, 1.775, 9.275], [5.516, 5.65, 9.66], [0.32, 5.453, 12.515], [7.697, 0.242, 5.885], [3.28, 3.738, 11.19], [8.454, 5.959, 6.24], [9.143, 2.503, 12.093], [1.78, 5.264, 13.238], [6.056, 4.72, 10.866], [3.634, 6.554, 8.222], [2.22, 6.694, 6.058], [10.51, 0.14, 12.164], [1.938, 1.7, 6.973], [7.77, 4.581, 5.65], [6.352, 8.117, 6.144], [4.83, 7.526, 6.0], [6.906, 1.836, 10.762], [5.969, 0.497, 10.705], [10.077, 1.411, 14.462], [3.028, 2.708, 6.271], [8.915, 8.789, 9.01], [8.874, 5.432, 9.319], [8.655, 2.882, 7.168], [9.182, 1.992, 9.556], [1.65, 4.998, 14.818], [4.931, 3.6, 11.196], [2.554, 3.974, 12.601], [9.491, 1.148, 13.041], [7.491, 9.409, 8.528], [9.236, 10.458, 5.441], [0.541, 7.594, 7.958], [0.854, 9.312, 11.756], [6.641, 9.567, 5.412], [3.904, 3.24, 8.62], [10.012, 4.357, 8.99], [6.775, 9.828, 9.914], [6.643, 8.289, 7.727], [3.97, 6.239, 9.744], [8.288, 2.579, 10.755], [5.499, 0.212, 12.188], [7.672, 0.173, 7.519], [10.493, 8.035, 12.239], [0.144, 10.117, 7.726], [0.609, 8.67, 5.557], [5.844, 3.1, 6.856], [0.024, 8.908, 8.806], [0.727, 7.261, 6.358], [7.322, 1.73, 5.332], [9.772, 6.612, 12.087], [2.98, 5.084, 10.315], [2.656, 6.588, 12.953], [1.306, 0.767, 5.801], [0.179, 10.134, 6.096], [3.475, 7.823, 12.302], [0.671, 2.4, 7.774], [3.596, 4.998, 17.128], [3.73, 6.478, 6.624], [7.495, 7.1, 5.598], [4.768, 0.865, 9.701], [7.357, 3.101, 6.239], [7.605, 1.908, 20.857], [5.012, 0.026, 19.127], [7.531, 7.092, 24.309], [1.276, 3.609, 20.654], [4.622, 1.769, 17.317], [8.679, 1.842, 24.737], [5.158, 5.286, 21.076], [9.005, 3.593, 22.924], [5.168, 3.733, 19.042], [10.376, 8.876, 21.08], [3.429, 5.338, 24.735], [1.031, 3.589, 22.731], [0.992, 8.841, 24.69], [1.298, 0.201, 20.666], [9.036, 1.83, 19.4], [8.68, 8.84, 24.737], [6.56, 3.668, 20.515], [6.28, 3.594, 22.724], [3.789, 8.737, 19.28], [3.89, 1.97, 19.294], [1.138, 7.059, 20.579], [7.531, 3.592, 24.311], [3.435, 8.846, 24.734], [6.238, 8.843, 24.678], [4.871, 8.844, 23.204], [8.404, 5.634, 17.079], [10.122, 8.842, 23.215], [3.434, 1.842, 24.733], [6.367, 9.17, 16.858], [3.75, 3.592, 22.916], [10.361, 3.436, 19.214], [2.492, 7.067, 19.011], [2.365, 8.975, 20.66], [3.755, 7.093, 22.924], [2.42, 5.351, 20.839], [4.87, 1.844, 23.204], [7.534, 0.091, 24.31], [0.99, 1.844, 24.692], [10.122, 1.843, 23.216], [2.284, 3.591, 24.314], [6.45, 0.087, 20.565], [10.463, 0.043, 19.087], [9.003, 7.095, 22.919], [6.234, 5.343, 24.681], [2.284, 7.092, 24.315], [6.281, 7.091, 22.722], [1.033, 7.095, 22.73], [7.594, 8.637, 20.538], [3.754, 0.095, 22.917], [10.41, 5.292, 21.03], [8.631, 8.291, 17.498], [2.289, 0.092, 24.316], [10.348, 1.762, 21.078], [6.37, 7.042, 20.699], [9.655, 1.578, 17.345], [2.458, 1.873, 20.92], [5.143, 1.882, 20.951], [0.986, 5.346, 24.682], [4.97, 7.126, 19.306], [8.676, 5.345, 24.734], [4.868, 5.342, 23.206], [3.739, 5.404, 19.299], [6.238, 1.845, 24.678], [5.119, 8.891, 21.088], [7.638, 5.539, 20.177], [9.328, 5.163, 18.839], [7.885, 0.13, 19.073], [9.007, 0.092, 22.924], [1.033, 0.091, 22.735], [6.282, 0.091, 22.724], [9.165, 8.926, 19.347], [10.118, 5.345, 23.21], [6.46, 5.757, 14.917], [6.133, 3.714, 16.658], [3.663, 9.268, 17.292], [4.997, 10.397, 16.73], [5.945, 6.345, 17.32], [2.336, 0.62, 18.762], [2.586, 3.592, 19.009], [0.601, 5.181, 17.547], [7.315, 7.154, 16.579], [1.789, 2.512, 16.505], [6.064, 1.061, 13.944], [4.915, 7.855, 13.083], [6.8, 1.22, 15.772], [6.603, 6.912, 13.556], [0.957, 0.986, 17.356], [10.074, 7.063, 19.262], [1.917, 4.395, 16.624], [7.974, 0.501, 13.313], [8.437, 6.634, 12.929], [7.426, 8.145, 14.778], [7.824, 3.418, 18.768], [8.748, 10.279, 15.804], [0.784, 10.084, 16.329], [5.674, 2.772, 13.934], [6.291, 5.584, 12.144], [4.675, 10.572, 14.856]]}, "run_times": ["melt and quench of 2 cells with the learned potential PET-MAD, 64 runs (170 atoms): 3,037 to 6,193 s each on 4 vCPUs (AMD EPYC, Intel Xeon).", "r²SCAN relaxation, 128 runs (170 atoms): 350 to 2,711 s each on 16 vCPUs (AMD EPYC, Intel Xeon).", "HSE06 single point, 4 runs (170 atoms): 1,071 to 3,193 s each on 16 vCPUs (AMD EPYC, Intel Xeon)."]}